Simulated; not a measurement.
{"formula": "CdGa2Se2S2", "space_group": "C2", "property": "relaxed structure and formation energy", "method": {"name": "r²SCAN+rVV10", "program": "dft"}, "notes": ["A learned potential took the relaxation's first steps, and DFT finished it. No distortion of lower symmetry was looked for, except any that an order of spins or orbitals brings, so the crystal may be unstable against one.", "The hull is built from a list of measured and predicted phases of these elements, in the same method. Most of those were relaxed by a learned potential and then loosely by DFT, which in a few left the potential's cell as it was.", "A label such as Ga1 counts that element's sites, in the structure's order.", "The formation energy is relative to hcp Cd, α-Ga, trigonal Se and orthorhombic S₈.", "Our list of phases has no other structure of this formula, so none was compared.", "The relaxed crystal is itself among the listed phases, one from the Materials Project.", "The gap in r²SCAN+rVV10 is typically 20 to 30% too narrow, by our tests."], "values": {"formation_energy_eV_per_atom": -0.784, "energy_above_hull_meV_per_atom": 3, "cohesive_energy_eV_per_atom": 3.49, "band_gap_eV": 2.26, "gap_is_direct": true, "least_direct_gap_eV": 2.26, "density_g_per_cm3": 4.7, "volume_Å3_per_atom": 23.91, "magnetic_order": "none", "dimensions_of_bonding": 3, "is_polar": true, "nearest_neighbours_Å": {"Ga–S": 2.29, "Ga–Se": 2.4, "Cd–S": 2.54}, "neighbours": {"Cd": "2 S at 2.54 Å and 2 Se at 2.64 Å [CdS₂Se₂ tetrahedron, angles 104 to 115°]", "Ga1": "2 S at 2.29 Å and 2 Se at 2.41 Å [GaS₂Se₂ tetrahedron, angles 104 to 114°]", "Ga2": "2 S at 2.29 Å and 2 Se at 2.40 Å [GaS₂Se₂ tetrahedron, angles 104 to 121°]", "Se": "2 Ga at 2.40 and 2.41 Å and 1 Cd at 2.64 Å", "S": "2 Ga at 2.29 Å (111° apart) and 1 Cd at 2.54 Å"}, "shortest_distances_of_other_pairs_Å": {"Ga–Ga": 3.78, "Cd–Ga": 3.81}, "lowest_mixture_of_other_formulas": [{"formula": "CdGa2S4", "space_group": "I-4", "share_of_atoms": 0.5, "formation_energy_eV_per_atom": -0.842, "structure_is_from": "the Materials Project"}, {"formula": "CdGa2Se4", "space_group": "I-4", "share_of_atoms": 0.5, "formation_energy_eV_per_atom": -0.733, "structure_is_from": "the Materials Project"}], "energy_above_that_mixture_meV_per_atom": 3}, "measured": ["Measured on CdGa2S2Se2 (phase not stated): band gap 2.67 eV (300 K, direct, absorption)."], "structure": {"cell": {"a": 7.922, "b": 10.425, "c": 5.606, "beta": 133.69}, "sites": [["Cd", "2a", 0, 0, 0], ["Ga", "2a", 0, 0.4976, 0], ["Ga", "2b", 0, 0.7409, 0.5], ["Se", "4c", 0.2211, 0.3551, 0.4676], ["S", "4c", 0.2239, 0.6308, 0.989]], "relaxed_in": "r²SCAN+rVV10", "before_relaxation": {"source": "a calculated one from the Materials Project", "space_group": "C2", "cell": {"a": 8.062, "b": 10.635, "c": 5.735, "beta": 133.63}, "sites": [["Cd", "2a", 0, 0, 0], ["Ga", "2a", 0, 0.501, 0], ["Ga", "2b", 0, 0.7421, 0.5], ["Se", "4c", 0.2237, 0.3593, 0.4657], ["S", "4c", 0.2206, 0.6313, 0.9802]]}}, "notes_on_the_results": {"notes": ["Through its 2 Se and 2 S, Cd shares corners with 8 Ga. Through its 2 Se and 2 S, each Ga shares corners with 4 Cd and 4 Ga (Ga–S/Se–Ga 109 to 111°).", "No moments survive from a start with parallel spins.", "The band gap is direct, at Γ."], "on_the_method": {"known_error": "On compounds with a large volume per atom in our tests, it missed measured formation enthalpies by 0.06 eV per atom and volumes by 1.7% on average. Its competing phases and elements may have used any of our builds. Put on one zero, their energies agreed within 0.13 meV per atom in nine of ten, but about one magnetic run in fifty ended in another state."}}, "run_times": {"relaxation_and_ground_state": ["r²SCAN+rVV10 single point, 2 runs (7 atoms): 20 s (60 k-points, spin-polarised) and 36 s (245 k-points) on 4 vCPUs (Intel Xeon).", "r²SCAN+rVV10 relaxation (7 atoms, 60 k-points, 7 steps): 17 s on 4 vCPUs (AMD EPYC).", "r²SCAN+rVV10 single point with band energies (7 atoms, 60 k-points, bands at 121 k-points): 9 s on 16 vCPUs (Intel Xeon).", "r²SCAN+rVV10 single point with band energies (7 atoms, 60 k-points, bands at 5 k-points): 8 s on 4 vCPUs (Intel Xeon).", "Together these used 7.8 vCPU-minutes."]}}